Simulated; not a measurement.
{"formula": "NbFe5", "space_group": "F-43m", "property": "orbital make-up of the electronic states", "method": {"name": "r²SCAN, with Löwdin's projections of the states", "program": "our DFT code", "known_error": "In our tests on 61 crystals, our DFT code and VASP agreed within 0.05 eV on a centre and 1 point on a share nine times in ten, but another choice of orbitals often changes a share by 10 to 60% of itself, and typically moves a centre by 0.1 eV, or by 0.3 for an early metal's d and 0.7 for a metal's p."}, "notes": ["Our DFT code projects the states on free atoms' orbitals, made orthogonal by Löwdin's method, and our own script averages over energy, so counts and shares are approximate.", "A shell's centre is the mean energy of the middle 80% of its filled states, over all its element's atoms, and its marks are the means around their 10% and 90% points. Its count includes its share of the bonds, so a formally empty shell has one too.", "Energies are from the Fermi level, and states are counted down to −12 eV, or −17 for Nb 4d. A shell may have gaps between its marks, so its centre is a mean and needn't be a level. Weight in a distant band can pull a mark far out, and the centre too.", "Densities of states are of both spins, and are converged to about 5%, except beside narrow peaks and in dips. Those at the Fermi level are averaged over about 0.1 eV, so beside a steep edge they take in its tail.", "The rest of the states lies in shells that aren't named, such as most elements' outer s, or in no orbital, as between the atoms. Most metals' empty p shells aren't projected on, so their neighbours' counts and shares take in part of that weight.", "The remaining notes are on the crystal's structure and ground state.", "r²SCAN can give a metal moments that are too large, or that the real one lacks, and can choose the wrong order."], "structure": {"cell": {"a": 6.763}, "sites": [["Nb", "4a", 0, 0, 0], ["Fe", "4c", 0.25, 0.25, 0.25], ["Fe", "16e", 0.6246, 0.6246, 0.6246]], "relaxed_in": "r²SCAN", "starting_structure": "a calculated one from the Alexandria database"}, "values": {"filled_shells": {"Nb 4d": {"electrons_per_atom": 4.4, "centre_eV": -2.84, "lower_mark_eV": -5.0, "upper_mark_eV": -1.0}, "Fe 3d": {"electrons_per_atom": 6.7, "centre_eV": -2.85, "lower_mark_eV": -4.8, "upper_mark_eV": -1.2}}, "states_at_the_fermi_level_per_eV_per_atom": 0.6, "mean_states_per_eV_per_atom_in_ranges_from_the_fermi_level": {"−1.5 to 0 eV": 0.89, "−0.3 to 0 eV": 0.52, "0 to 0.3 eV": 0.86, "0 to 1.5 eV": 0.92}, "shares_at_the_fermi_level_percent": {"Fe 3d": 67, "Nb 4d": 18, "the rest": 15}, "states_at_the_fermi_level_per_eV_per_atom_of_its_element": {"Nb 4d": 0.65, "Fe 3d": 0.48}}, "ground_state": {"method": "r²SCAN", "program": "our DFT code", "energy_above_hull_meV_per_atom": 0, "magnetic_order": "ferrimagnetic"}, "notes_on_the_results": {"notes": ["Within 1.5 eV of the Fermi level the density of states, per eV and atom and averaged over about 0.1 eV, is highest (2.22) at the lower end of that range. Within 1.5 eV of the Fermi level it is lowest (0.28) at −0.55 eV."]}, "run_times": {"this_property": ["Our DFT code, r²SCAN single point with density of states (6 atoms, 9×9×9 k-mesh, 17×17×17 k-mesh for the density of states, spin-polarised): 70 s on 4 vCPUs (AMD EPYC)."]}}